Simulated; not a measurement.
{"formula": "Pd9Zn2Sb", "space_group": "P4/mmm", "property": "orbital make-up of the electronic states", "method": {"name": "r²SCAN, with Löwdin's projections of the states", "program": "our DFT code", "known_error": "In our tests on 61 crystals, our DFT code and VASP agreed within 0.05 eV on a centre and 1 point on a share nine times in ten, but another choice of orbitals often changes a share by 10 to 60% of itself, and typically moves a centre by 0.1 eV, or by 0.3 for an early metal's d and 0.7 for a metal's p."}, "notes": ["Our DFT code projects the states on free atoms' orbitals, made orthogonal by Löwdin's method, and our own script averages over energy, so counts and shares are approximate.", "A shell's centre is the mean energy of the middle 80% of its filled states, over all its element's atoms, and its marks are the means around their 10% and 90% points. Its count includes its share of the bonds, so a formally empty shell has one too.", "In our tests against measurement (in arXiv:1505.05245 and arXiv:2007.11150), r²SCAN put the d states of Zn and Cd 1.6 to 3.2 eV too high.", "Energies are from the Fermi level, and states are counted down to −12 eV, or −17 for Zn 3d, Sb 5s and Sb 5p. A shell may have gaps between its marks, so its centre is a mean and needn't be a level. Weight in a distant band can pull a mark far out, and the centre too.", "Densities of states are of both spins, and are converged to about 5%, except beside narrow peaks and in dips. Those at the Fermi level are averaged over about 0.1 eV, so beside a steep edge they take in its tail.", "The rest of the states lies in shells that aren't named, such as most elements' outer s, or in no orbital, as between the atoms. Most metals' empty p shells aren't projected on, so their neighbours' counts and shares take in part of that weight.", "These states are calculated without spin–orbit coupling, which would split Sb 5p."], "values": {"filled_shells": {"Pd 4d": {"electrons_per_atom": 9.4, "centre_eV": -2.64, "lower_mark_eV": -4.7, "upper_mark_eV": -0.8}, "Zn 3d": {"electrons_per_atom": 10.0, "centre_eV": -6.9, "lower_mark_eV": -7.0, "upper_mark_eV": -6.3}, "Sb 5s": {"electrons_per_atom": 1.6, "centre_eV": -9.66, "lower_mark_eV": -11.5, "upper_mark_eV": -1.1}, "Sb 5p": {"electrons_per_atom": 3.0, "centre_eV": -4.85, "lower_mark_eV": -6.5, "upper_mark_eV": -1.5}}, "states_at_the_fermi_level_per_eV_per_atom": 0.83, "mean_states_per_eV_per_atom_in_ranges_from_the_fermi_level": {"−1.5 to 0 eV": 1.29, "−0.3 to 0 eV": 1.02, "0 to 0.3 eV": 0.58, "0 to 1.5 eV": 0.32}, "shares_at_the_fermi_level_percent": {"Pd 4d": 80, "Sb 5p": 3, "Sb 5s": 1, "the rest": 16}, "states_at_the_fermi_level_per_eV_per_atom_of_its_element": {"Pd 4d": 0.89, "Zn 3d": 0.014, "Sb 5s": 0.091, "Sb 5p": 0.31}}, "structure": {"cell": {"a": 3.944, "c": 11.65}, "sites": [["Pd", "1a", 0, 0, 0], ["Pd", "2e", 0, 0.5, 0.5], ["Pd", "2g", 0, 0, 0.337], ["Pd", "4i", 0, 0.5, 0.1742], ["Zn", "2h", 0.5, 0.5, 0.3404], ["Sb", "1c", 0.5, 0.5, 0]], "relaxed_in": "r²SCAN", "starting_structure": "a calculated one from the Alexandria database"}, "ground_state": {"method": "r²SCAN", "program": "our DFT code", "energy_above_hull_meV_per_atom": 55, "magnetic_order": "none"}, "notes_on_the_results": {"notes": ["Within 1.5 eV of the Fermi level the density of states, per eV and atom and averaged over about 0.1 eV, is highest (2.23) at the lower end of that range. Within 1.5 eV of the Fermi level it is lowest (0.19) at +0.65 eV."]}, "run_times": {"this_property": ["Our DFT code, r²SCAN single point with density of states (12 atoms, 243 k-points, 1,734-point k-mesh for the density of states): 24 s on 16 vCPUs (AMD EPYC)."]}}